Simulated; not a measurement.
{"formula": "Sr3Ag4Zn4", "space_group": "Immm", "property": "orbital make-up of the electronic states", "method": {"name": "r²SCAN, with Löwdin's projections of the states", "program": "our DFT code", "known_error": "In our tests on 61 crystals, our DFT code and VASP agreed within 0.05 eV on a centre and 1 point on a share nine times in ten, but another choice of orbitals often changes a share by 10 to 60% of itself, and typically moves a centre by 0.1 eV, or by 0.3 for an early metal's d and 0.7 for a metal's p."}, "notes": ["Our DFT code projects the states on free atoms' orbitals, made orthogonal by Löwdin's method, and our own script averages over energy, so counts and shares are approximate.", "A shell's centre is the mean energy of the middle 80% of its filled states, over all its element's atoms, and its marks are the means around their 10% and 90% points. Its count includes its share of the bonds, so a formally empty shell has one too.", "In our tests against measurement (in arXiv:1505.05245 and arXiv:2007.11150), r²SCAN put the d states of Zn and Cd 1.6 to 3.2 eV too high.", "Energies are from the Fermi level, and states are counted down to −12 eV, or −17 for Zn 3d. A shell may have gaps between its marks, so its centre is a mean and needn't be a level. Weight in a distant band can pull a mark far out, and the centre too.", "Densities of states are of both spins, and are converged to about 5%, except beside narrow peaks and in dips. Those at the Fermi level are averaged over about 0.1 eV, so beside a steep edge they take in its tail.", "The empty d shell of Sr is projected on for the shares, and not for the counts.", "The d shell of Sr is wide enough to take in part of the neighbours' states, so its weight at the Fermi level can be too high."], "caution": "Some of these results are doubtful; see the notes after them.", "values": {"filled_shells": {"Ag 4d": {"electrons_per_atom": 9.9, "centre_eV": -5.06, "lower_mark_eV": -6.0, "upper_mark_eV": -4.4}, "Zn 3d": {"electrons_per_atom": 10.0, "centre_eV": -7.48, "lower_mark_eV": -7.6, "upper_mark_eV": -7.1}}, "states_at_the_fermi_level_per_eV_per_atom": 0.5, "mean_states_per_eV_per_atom_in_ranges_from_the_fermi_level": {"−1.5 to 0 eV": 0.37, "−0.3 to 0 eV": 0.49, "0 to 0.3 eV": 0.5, "0 to 1.5 eV": 0.57}, "shares_at_the_fermi_level_percent": {"Sr 4d": 37, "Ag 4d": 2, "the rest": 60}, "states_at_the_fermi_level_per_eV_per_atom_of_its_element": {"Sr 4d": 0.68, "Ag 4d": 0.034, "Zn 3d": 0.005}}, "structure": {"cell": {"a": 4.36, "b": 4.513, "c": 26.883}, "sites": [["Sr", "2a", 0, 0, 0], ["Sr", "4j", 0.5, 0, 0.3519], ["Ag", "4i", 0, 0, 0.2509], ["Ag", "4j", 0.5, 0, 0.0987], ["Zn", "4i", 0, 0, 0.4522], ["Zn", "4j", 0.5, 0, 0.1966]], "relaxed_in": "r²SCAN", "starting_structure": "a calculated one from the Alexandria database"}, "ground_state": {"method": "r²SCAN", "program": "our DFT code", "energy_above_hull_meV_per_atom": 34, "magnetic_order": "none"}, "notes_on_the_results": {"notes": ["Within 1.5 eV of the Fermi level the density of states, per eV and atom and averaged over about 0.1 eV, is highest (0.63) at +0.55 eV. Within 1.5 eV of the Fermi level it is lowest (0.28) at −1.20 eV.", "The rest of the states lies in shells that aren't named, such as most elements' outer s, or in no orbital, as between the atoms. At the Fermi level it is so large that the named shells are a poor description. Most metals' empty p shells aren't projected on, so their neighbours' counts and shares take in part of that weight."]}, "run_times": {"this_property": ["Our DFT code, r²SCAN single point with density of states, 2 runs (11 atoms, 8×8×8 k-mesh, 15×15×15 k-mesh for the density of states): 68 to 70 s each on 16 vCPUs (AMD EPYC).", "Of these, the runs added for the analysis of the shells (methods run: r²SCAN) used 18 vCPU-minutes.", "Of these, the runs added for the analysis of the Fermi level (methods run: r²SCAN) used 19 vCPU-minutes.", "A calculation may also rest on runs that weren't added for it."]}}